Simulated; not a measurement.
{"formula": "Ti2Zn5Al", "space_group": "Pbam", "property": "electric field gradients and quadrupole couplings", "method": {"name": "r²SCAN", "program": "dft", "known_error": "In our tests on 74 crystals, 83 quadrupole couplings of various elements lay typically 10% from the measured ones, and within 25% four times in five, though small ones can be far off."}, "notes": ["The gradients are for atoms at rest. Vzz is the tensor's principal value of largest size. A coupling is the size of eQVzz/h, for the isotope's tabulated quadrupole moment Q (Stone, IAEA, INDC(NDS)-0833, 2021). A site's number counts its element's sites in the structure's order."], "caution": "Some of these results are doubtful; see the notes after them.", "structure": {"cell": {"a": 5.505, "b": 11.011, "c": 3.869}, "sites": [["Ti", "4g", 0.2428, 0.3766, 0], ["Zn", "2b", 0, 0, 0.5], ["Zn", "4g", 0.243, 0.1264, 0], ["Zn", "4h", 0.0047, 0.7513, 0.5], ["Al", "2d", 0, 0.5, 0.5]], "relaxed_in": "r²SCAN", "starting_structure": "a guess, made by putting other elements into another crystal's structure, and relaxing or resizing it with learned potentials"}, "values": {"sites": {"Ti": {"Vzz_1e21_V_per_m2": 0.28, "asymmetry": 0.21, "isotope": "49Ti", "quadrupole_coupling_size_MHz": 1.65, "highest_NQR_line_MHz": 0.351}, "Zn1": {"Vzz_1e21_V_per_m2": 4.48, "asymmetry": 0.22, "isotope": "67Zn", "quadrupole_coupling_size_MHz": 13.2, "highest_NQR_line_MHz": 3.93}, "Zn2": {"Vzz_1e21_V_per_m2": 4.38, "asymmetry": 0.36, "isotope": "67Zn", "quadrupole_coupling_size_MHz": 12.9, "highest_NQR_line_MHz": 3.78}, "Zn3": {"Vzz_1e21_V_per_m2": 4.27, "asymmetry": 0.15, "isotope": "67Zn", "quadrupole_coupling_size_MHz": 12.6, "highest_NQR_line_MHz": 3.76}, "Al": {"Vzz_1e21_V_per_m2": 2.85, "asymmetry": 0.01, "Vzz_axis": "at 90° to its shortest bond (to Ti)", "isotope": "27Al", "quadrupole_coupling_size_MHz": 10.1, "highest_NQR_line_MHz": 3.03}}}, "ground_state": {"method": "r²SCAN", "program": "dft", "energy_above_hull_meV_per_atom": 0, "magnetic_order": "none"}, "notes_on_the_results": {"notes": ["Among the atoms of Al, Vzz lies along 2 different directions.", "By Löwdin's projections, Al's p orbital along the axis of Vzz holds 0.98 electrons, and the two across it 1.08 each on average. These counts move charge from anions to cations, so they compare only between sites with like neighbours, and to about 0.03 electron. In our tests an imbalance of under 0.2 electron followed the gradient poorly.", "At Ti, Zn1, Zn2 and Zn3, a coarser mesh of k-points may change the gradient by up to a quarter, or by 0.04 × 10²¹ V/m² where it is small."]}, "run_times": {"this_property": ["r²SCAN single point with electric field gradients, 2 runs (16 atoms): 20 s (420 k-points) and 23 s (768 k-points) on 16 vCPUs (AMD EPYC).", "r²SCAN single point (16 atoms, 420 k-points): 18 s on 16 vCPUs (AMD EPYC).", "Together these used 16 vCPU-minutes."]}}